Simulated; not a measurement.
{"step": "AlH3(N(CH3)3)* → AlH3* + N(CH3)3*", "covered_by": "Br*, 10 in the cell, or 7.1 a nm²", "face": "Al₃Ti(110)", "about": "Part of a network of reactions for the thermal atomic layer deposition of Al3Ti on itself. The slab was cut from the crystal at rev-vdW-DF2's lattice (a = 3.833, c = 8.610 Å), and is 8.1 Å thick, with its lowest 57% of atoms held and Al outermost. In rev-vdW-DF2 it had the lowest surface energy of 23 endings of 9 low-index faces that aren't polar, each in its smallest cell, at chemical potentials midway between those of the film's equilibria with its two neighbouring solids. In rev-vdW-DF2's tests of this slab with Cl, CO and an adatom, a finer k-mesh than the energies' moved an energy of adsorption by up to 0.03 eV (1.9%), a wider cell (where the site was the same) by 0.007 eV (0.5%), and more held layers by 0.07 eV (4.5%), where the percentages are of those energies' mean size.", "method": "Plane-wave PAW DFT in our DFT code. rev-vdW-DF2 made the structures and vibrations, from starts that learned potentials proposed, and r²SCAN+rVV10, optB88-vdW and RPBE are single points on those structures. optB88-vdW is close kin to rev-vdW-DF2, so their agreement shows little. RPBE has no dispersion, so it binds large fragments too weakly, to the slab and to each other. A star marks what is adsorbed. Energies are electronic, with no zero-point energy unless they say so. PET-MAD ran with D3 dispersion. The slab is Al66Ti18, with its lowest 48 atoms held, in a cell of 1.40 nm² by 27.5 Å, with a dipole correction. Its k-mesh is 2×2 shifted for structures and 3×3 shifted for energies, which are extrapolated from a Gaussian smearing of 0.2 eV. Each energy had a search for lower electronic states. rev-vdW-DF2's also tested for a magnet, and the other methods have spin only where it found one. In a bond or a structure the slab's atoms are marked (s) and the layer's (l), and z is from the slab's highest atom under the layer alone. Atoms count as bonded within 1.22 times the sum of their covalent radii plus 0.1 Å, and hollows of different stacking aren't told apart. Wavenumbers are with the slab held still, so by the reduced mass the stretch of a bond to one of its atoms is too low, by up to about half where that atom is much the lighter. The layer is held still too, so the stretch of a heavy atom's bond to one of its light atoms can be several times too low. The layer's copies are spectators, and whatever the equation names is added to them. Every structure has that same count, which stay whole on the slab but are arranged anew, and its energy is taken against the layer alone, as its own search arranged it, which needn't be the lowest way. What is added can squeeze the spectators into the rest of a small cell, which can cost more than on a wide face at this coverage. Only a metal atom that is added, bare or in a complex, may bond to spectators, and not if one of its ligands is their like. Any other bond to one counts as another species, and so as another step. Whether such a layer would form, or last at a process's temperature, isn't tested here. Each reactant and product is at its lowest found, in a cell of its own with the whole layer. But AlH3(N(CH3)3)* was sought by landing the free molecule, so a lower form may lie behind a barrier. A path may pass through such a form, and the values still count from the given one.", "the_layer_alone_in_rev-vdW-DF2": {"copies_by_their_bonds": {"Br to 2 Al": 4, "Br to 2 Al and 1 Ti": 3, "Br to 1 Al": 3}, "it_rebuilds_the_face": "It moves atoms of the slab by up to about 1.6 Å."}, "search": "The learned potential PET-MAD began 18 scans and 40 guesses with the bonds half made, tried tops in 112 further arrangements of the spectators, and refined the lowest. DFT tried 4 of its lowest paths, and a lower one may exist. Moves between sites, of the spectators too, are taken to be faster than the step.", "known_errors": ["Against 15 barriers of small molecules on Ru, Rh, Ir and NiAl, derived from measurements (three are those of functionals that match molecular beams, one of them RPBE), the mean absolute error was 0.41 eV (46% of the mean size) in rev-vdW-DF2, 0.50 (55%) in r²SCAN+rVV10, 0.35 (39%) in optB88-vdW and 0.16 (18%) in RPBE. On average rev-vdW-DF2 put the 7 from the gas 0.56 eV (77%) too low, the 5 splittings on the surface 0.29 eV (31%) too low and the 3 recombinations 0.28 eV (22%) too high. In rev-vdW-DF2, 29 differences between them of over 0.2 eV (0.87 on average) were 58% off, and 86% had the right sign. So rev-vdW-DF2 missed our pass mark (0.2 eV and 25%, with differences under 50% off and 85% right in sign). RPBE met it. Trends between faces are barely tested. No measured case had a halogen, a precursor or a large ligand, or was on Mo or a silicide.", "In all 26 whole reactions that were checked against tabulated enthalpies (of metal halides, carbonyls and RuO₄), all four methods put the way from the gaseous precursor to the film too far uphill, by a mean 1.6 to 1.9 eV a molecule (47% to 57% of the mean size). Their spread doesn't show this error, and how it's shared among the steps is unknown.", "That check is of clean faces. Among spectators only two values were checked, water's binding among O on Ru and CO's barrier to burning among O on Rh (with 0.44 of a layer, against the measured 0.5), and the mean absolute error was 0.18 eV (20% of the mean size) in rev-vdW-DF2, 0.33 (37%) in r²SCAN+rVV10, 0.18 (21%) in optB88-vdW and 0.27 (30%) in RPBE. These are too few for a pass.", "A lower arrangement may exist. A fragment that is no step's reactant has seldom had such a start.", "Of 161 random states and tops on covered faces, a search twice as long from another seed found one lower by over 0.1 eV for 29 (18%), by 1.12 eV at most, and only a higher one for 25. It found one for 1 of the 2 that had none.", "In 14 random cases with no spin in the narrower cells, VASP's r²SCAN+rVV10 gave the saddles' heights over their two ends within 0.008 eV of this program's on average (1.0% of their mean size), and 0.04 eV at worst."], "outcome": "On the lowest proposed path DFT couldn't converge this step's saddle, so the barrier is only an estimate, which may be too high or too low. The top is no stationary point: DFT relaxed it with its reacting coordinates held where PET-MAD's path was highest, and with springs on any other bond within the adsorbate that was about to part. Its distances from the slab were held too, as a first relaxation slid away from that point or was otherwise unsound. ", "top_above_the_free_molecule_eV": {"clean": {"rev-vdW-DF2": -0.89, "r²SCAN+rVV10": -0.98, "optB88-vdW": -0.84, "RPBE": -0.17}}, "entrance": "PET-MAD pressed the molecule through the layer onto the slab and lifted it off in several ways, and DFT relaxed only the highest point of the lowest one or two, with the height of its centre held and springs that keep its bonds from stretching far, which can raise it. A point whose layer then moved by over 0.8 Å is passed over, so the easiest way in may be lower. It lay 3.6 Å from the slab, and at -0.44 eV against the free molecule in rev-vdW-DF2. So no clear barrier over the gas was seen, but the potential may hide one further in.", "in_rev-vdW-DF2": {"apart": {}, "at_the_top": {"bonds_to_the_slab_Å": {"Al1–Al(s)": [2.69, 2.74, 2.83], "Al1–Ti(s)": [2.84], "H15–Al(s)": [1.71], "H16–Ti(s)": [1.84], "H16–Al(s)": [2.0]}, "own_bonds_Å": {"C2–N6": 1.46, "N6–C7": 1.46, "N6–C11": 1.46, "Al1–H15": 1.73, "Al1–H16": 1.88, "Al1–H17": 1.6}, "bader_charge_e": -0.62, "bader_charges_e": {"Al1": 1.61, "C2": 0.33, "N6": -0.94, "C7": 0.33, "C11": 0.33}, "work_function_eV": {"the_layer_alone": 5.18, "with_it": 4.9}, "wavenumbers_cm-1": "34 47 72 90 116 129 162 208 245 251 269 287 390 415 421 427 553 599 649 797 817 1014 1020 1030 1078 1080 1156 1172 1242 1250 1328 1388 1390 1420 1424 1427 1432 1445 1454 1456 1514 1827 2818 2820 2832 2955 2977 2982 3004 3026 3031", "to_the_nearest_spectators_Å": ["Al1–Br(l) 2.63", "H14–Br(l) 2.82", "H17–Br(l) 3.01"], "structure_Å": "Al1 0.00 0.00 0.28; C2 -1.24 -0.45 3.80; H3 -1.18 -0.13 4.87; H4 -0.90 0.39 3.18; H5 -2.30 -0.65 3.56; N6 -0.44 -1.64 3.55; C7 0.97 -1.36 3.80; H8 1.32 -0.55 3.14; H9 1.16 -1.03 4.85; H10 1.58 -2.25 3.61; C11 -0.90 -2.72 4.41; H12 -0.85 -2.45 5.48; H13 -1.95 -2.96 4.16; H14 -0.30 -3.63 4.25; H15 0.34 -1.55 0.96; H16 1.74 -0.24 -0.39; H17 -1.46 0.10 0.91; Ti(s) 1.47 0.25 -2.15; Al(s) -1.26 0.15 -2.09; Al(s) 0.09 -2.79 -0.19; Al(s) 0.08 2.47 -0.91; Al(s) 2.47 -1.97 -1.07; Br(l) 0.74 2.18 1.55; Br(l) 0.85 -4.31 1.77; Br(l) -3.22 2.47 1.52"}}, "notes": ["In rev-vdW-DF2 the top's layer and slab, relaxed by themselves, lie 0.37 eV below the layer against which the reactant is taken, so no energy or rate is taken from the reactant's state."], "notes_on_the_results": {"doubts": ["The top, with the layer, moves an atom of the slab by about 1.87 Å, so it doesn't simply lie on the face as that was cut."]}, "run_times": ["a search for a fragment's layers with the learned potential PET-MAD (102 atoms): 3,345 s on 16 vCPUs (AMD EPYC).", "anneals by molecular dynamics, and relaxations with a learned potential, and not DFT (94 atoms): 124 s on one shared H100.", "relaxations with a learned potential, and not DFT (94 atoms): 1 s on one shared H100.", "rev-vdW-DF2 relaxation of a slab in our DFT code, 5 runs (94 atoms): 75 to 216 s each on 16 vCPUs (AMD EPYC).", "rev-vdW-DF2 single point on a slab in our DFT code, with a search for lower electronic states, 6 runs (94 to 111 atoms): 29 to 599 s each on 16 vCPUs (AMD EPYC, Intel Xeon).", "a search for a fragment's poses with the learned potential PET-MAD (101 atoms): 839 s on 16 vCPUs (AMD EPYC).", "a search for a step's saddles with the learned potential PET-MAD, 2 runs (101 to 111 atoms): 2,030 to 3,640 s each on 16 vCPUs (AMD EPYC, Intel Xeon).", "a search for a fragment's poses among spectators with the learned potential PET-MAD (111 atoms): 2,987 s on 16 vCPUs (AMD EPYC).", "rev-vdW-DF2 search for a saddle and its ends in our DFT code, with the learned potential PET-MAD choosing the steps, 2 runs (111 atoms): 1,600 to 3,455 s each on 16 vCPUs (Intel Xeon).", "r²SCAN+rVV10 single point on a slab in our DFT code, with a search for lower electronic states, 3 runs (94 to 111 atoms): 127 to 1,051 s each on 16 vCPUs (AMD EPYC, Intel Xeon).", "optB88-vdW single point on a slab in our DFT code, with a search for lower electronic states, 3 runs (94 to 111 atoms): 33 to 85 s each on 16 vCPUs (AMD EPYC, Intel Xeon).", "RPBE single point on a slab in our DFT code, with a search for lower electronic states, 3 runs (94 to 111 atoms): 26 to 114 s each on 16 vCPUs (AMD EPYC, Intel Xeon).", "rev-vdW-DF2 relaxation of a held top in our DFT code, with the learned potential PET-MAD choosing the steps (111 atoms): 84 s on 16 vCPUs (Intel Xeon).", "rev-vdW-DF2 force constants of an adsorbate by finite differences in our DFT code, 3 runs (111 atoms): 368 to 585 s each on 16 vCPUs (AMD EPYC)."]}